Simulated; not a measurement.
{"material": "Pnma PtSi(101) on R-3m Pt₂Te₃(0001)", "family": "joints between two conductors", "design": {"substrate": "Pt2Te3", "film": "PtSi", "fit": 1}, "method": "One abrupt interface between two stoichiometric slabs in vacuum, at 0 K, with the film strained to the substrate. Indices are on the axes of each space group's standard setting. Each crystal was relaxed beforehand in r²SCAN+rVV10 in VASP. The learned potential PET-MAD ranked its faces and endings, and with D3 chose the arrangement, and but for magnetic metals and some other magnets set the film's thinning and inner displacements and each slab's far face, which DFT holds as they are. r²SCAN+rVV10 in our DFT code (PAW, 480 eV, dipole correction) relaxed up to 6 Å on each side of the interface, and the same atoms of each slab alone, for up to three pairs of endings. The values are those of the pair with the highest work of separation less the cost of its two cuts, which is the potential's less what the bare slabs gain in DFT.", "check_against_measurements": {"summary": "The works were compared with published values for 30 pairs. The 6 pairs of solid elements, whose values rest on estimated surface energies, were 0.27 J/m² off (root mean square), but the 24 of a metal on a carbide, nitride or boride, mostly measured as liquid drops and then raised by 28% (the median by which the solid metals' calculated surface energies exceed their liquids' measured surface tensions), were 1.3 J/m² too high on average, and their differences hardly beat predicting none (1.15 against 1.26 J/m²). The work functions of 41 faces, nearly all of elements, were 0.31 eV off, and 0.11 eV too low on average. Works between other compounds, and the distance, are unchecked. About a fifth of the library was added after this comparison: most of its magnets, ordered alloys and semimetals, every crystal of over 24 atoms, and those with Pr, Nd or a noble gas.", "properties": {"work of separation": {"bar": "missed, with an error in a change of 1.18 J/m², against a bar of 0.45 and 1.44 for predicting no change", "least_change_taken_as_resolved": "1.45 J/m²"}, "contact potential": {"bar": "missed, with an error in a change of 0.41 eV, against a bar of 0.30 and 0.82 for predicting no change", "least_change_taken_as_resolved": "0.45 eV"}}}, "warnings": ["Nothing tests how far the two crystals would react in time, or whether this interface could be grown. Other faces, endings or oxygen contents can give very different values."], "substrate": {"formula": "Pt2Te3", "space_group": "R-3m", "lattice_lengths_A": [4.014, 4.014, 51.778], "face": "(0001)", "cells_in_the_ending": 1, "outer_planes_before_relaxing": "Te, Pt at 1.4 Å, Te at 2.7 Å", "on_the_relaxed_bare_face": "each element's outermost atom lies at a depth of 0.0 Å for Te and 1.4 Å for Pt", "bare_work_function_eV": 4.69}, "film": {"formula": "PtSi", "space_group": "Pnma", "lattice_lengths_A": [5.611, 3.606, 5.932], "face": "(101)", "cells_in_the_ending": 1, "outer_planes_before_relaxing": "Pt₂Si, Si at 0.9 Å, Si at 1.7 Å, Pt₂Si at 2.5 Å", "on_the_relaxed_bare_face": "each element's outermost atom lies at a depth of 0.0 Å for Si and 0.5 Å for Pt", "note": "The lattice lengths are the unstrained crystal's, and the bare levels the strained film's.", "bare_work_function_eV": 5.1}, "fit": "2 cells of PtSi(101) on 4 of Pt₂Te₃(0001), with [010] along [10-10], in 55.8 Å² and 88 atoms; the film is strained by −1.7% and −3.6% in the plane and +2.8% along its normal", "values": {"work_of_separation_J_per_m2": 1.09, "shortest_distance_across_A": 2.66, "contact_potential_eV": 0.41}, "standard_errors": {}, "definitions": {"work_of_separation_J_per_m2": "The energy to part the interface into two relaxed slabs, with the film still strained.", "shortest_distance_across_A": "The shortest distance between an atom of the substrate and one of the film.", "contact_potential_eV": "The film's work function less the substrate's, on the bare faces that join."}, "search": ["the learned potential PET-MAD, with D3's dispersion, relaxed 32 placings, and has a work of separation of 1.18 J/m² for this one", "Pt₂Te₃ ends, before relaxing and in one cell of its face, in Te, Pt at 1.4 Å, Te at 2.7 Å", "PtSi ends, before relaxing and in one cell of its face, in Pt₂Si, Si at 0.9 Å, Si at 1.7 Å, Pt₂Si at 2.5 Å"], "other_endings": [], "bonding": "shortest distance across 2.66 Å (Pt–Te, the film's atom first); contacts within 1.17 times their covalent radii and 0.7 Å of both atoms' shortest: Pt–Te 10.8 per nm² at 2.66–3.13 Å", "structure": {"cell_A": [[0.0, 6.952, 0.0], [-8.027, 0.0, 0.0], [0.0, 0.0, 43.2]], "symbols": "Te Pt Te Te Pt Pt Te Te Pt Te Te Pt Te Te Pt Pt Te Te Pt Te Te Pt Te Te Pt Pt Te Te Pt Te Te Pt Te Te Pt Pt Te Te Pt Te Pt Pt Si Si Si Si Pt Pt Pt Pt Si Si Si Si Pt Pt Pt Pt Si Si Si Si Pt Pt Pt Pt Si Si Si Si Pt Pt Pt Pt Si Si Si Si Pt Pt Pt Pt Si Si Si Si Pt Pt", "substrate_atoms": 40, "positions_from_the_learned_potential_A": [[-4.02, 2.31, 7.61], [-2.02, 1.15, 9.01], [-4.02, 6.95, 10.38], [-4.01, 2.32, 13.08], [-2.01, 1.16, 14.29], [-2.01, 3.48, 15.75], [-4.01, 2.32, 16.96], [-2.03, 1.11, 19.62], [-4.03, 0.0, 21.02], [-3.89, 2.36, 22.54], [-6.03, 5.79, 7.61], [-4.02, 4.63, 9.01], [-6.03, 3.47, 10.38], [-6.02, 5.79, 13.08], [-4.01, 4.63, 14.29], [-4.01, 6.95, 15.75], [-6.02, 5.79, 16.96], [-3.98, 4.61, 19.63], [-5.98, 3.48, 20.94], [-6.12, 5.77, 22.33], [-0.01, 2.31, 7.61], [-6.03, 1.15, 9.01], [-0.01, 6.95, 10.38], [-8.03, 2.32, 13.08], [-6.02, 1.16, 14.29], [-6.02, 3.48, 15.75], [-0.0, 2.32, 16.96], [-5.95, 1.19, 19.57], [-0.01, 6.93, 20.93], [-7.92, 2.29, 22.25], [-2.02, 5.79, 7.61], [-0.01, 4.63, 9.01], [-2.02, 3.47, 10.38], [-2.01, 5.79, 13.08], [-8.03, 4.63, 14.29], [-0.0, 6.95, 15.75], [-2.01, 5.79, 16.96], [-0.05, 4.64, 19.57], [-1.99, 3.47, 20.99], [-2.15, 5.79, 22.51], [-2.29, 4.09, 35.46], [-6.34, 2.34, 35.43], [-0.68, 2.35, 35.59], [-4.02, 2.35, 34.85], [-6.07, 4.08, 33.9], [-1.41, 4.09, 33.31], [-3.79, 4.08, 32.97], [-7.85, 2.35, 32.95], [-6.15, 4.09, 31.41], [-2.14, 2.34, 31.36], [-4.51, 2.35, 31.19], [-7.86, 2.35, 30.54], [-1.84, 4.07, 29.71], [-5.18, 4.08, 29.06], [-7.55, 4.09, 28.86], [-3.54, 2.34, 28.82], [-1.9, 4.1, 27.29], [-5.89, 2.34, 27.23], [-0.27, 2.35, 27.04], [-3.59, 2.35, 26.35], [-5.6, 4.07, 25.43], [-0.93, 4.1, 24.96], [-3.29, 4.09, 24.74], [-7.35, 2.34, 24.82], [-2.29, 0.61, 35.46], [-6.34, 5.82, 35.43], [-0.68, 5.83, 35.59], [-4.02, 5.82, 34.85], [-6.07, 0.61, 33.9], [-1.41, 0.61, 33.31], [-3.79, 0.61, 32.97], [-7.85, 5.82, 32.95], [-6.15, 0.61, 31.41], [-2.14, 5.82, 31.36], [-4.51, 5.82, 31.19], [-7.86, 5.83, 30.54], [-1.84, 0.6, 29.71], [-5.18, 0.61, 29.07], [-7.55, 0.62, 28.86], [-3.55, 5.82, 28.84], [-1.89, 0.59, 27.28], [-5.86, 5.84, 27.26], [-0.23, 5.82, 27.0], [-3.61, 5.84, 26.32], [-5.61, 0.62, 25.39], [-0.9, 0.56, 24.93], [-3.28, 0.64, 24.74], [-7.28, 5.78, 24.8]], "relaxed_positions_A": [[-4.02, 2.31, 7.61], [-2.02, 1.15, 9.01], [-4.02, 6.95, 10.38], [-4.01, 2.32, 13.08], [-2.01, 1.16, 14.29], [-2.01, 3.48, 15.75], [-4.01, 2.32, 16.96], [-2.06, 1.05, 19.68], [-4.06, -0.04, 21.05], [-3.88, 2.31, 22.61], [-6.03, 5.79, 7.61], [-4.02, 4.63, 9.01], [-6.03, 3.47, 10.38], [-6.02, 5.79, 13.08], [-4.01, 4.63, 14.29], [-4.01, 6.95, 15.75], [-6.02, 5.79, 16.96], [-3.98, 4.54, 19.68], [-6.0, 3.44, 21.0], [-6.13, 5.73, 22.37], [-0.01, 2.31, 7.61], [-6.03, 1.15, 9.01], [-0.01, 6.95, 10.38], [-8.03, 2.32, 13.08], [-6.02, 1.16, 14.29], [-6.02, 3.48, 15.75], [0.0, 2.32, 16.96], [-5.96, 1.15, 19.61], [-0.03, 6.9, 20.99], [-7.92, 2.25, 22.29], [-2.02, 5.79, 7.61], [-0.01, 4.63, 9.01], [-2.02, 3.47, 10.38], [-2.01, 5.79, 13.08], [-8.03, 4.63, 14.29], [0.0, 6.95, 15.75], [-2.01, 5.79, 16.96], [-0.06, 4.61, 19.62], [-1.99, 3.41, 21.04], [-2.19, 5.74, 22.53], [-2.31, 4.09, 35.52], [-6.35, 2.35, 35.48], [-0.69, 2.35, 35.64], [-4.04, 2.35, 34.91], [-6.09, 4.09, 33.96], [-1.42, 4.09, 33.37], [-3.81, 4.09, 33.03], [-7.86, 2.35, 33.01], [-6.17, 4.09, 31.47], [-2.15, 2.34, 31.42], [-4.52, 2.35, 31.25], [-7.87, 2.36, 30.6], [-1.86, 4.08, 29.77], [-5.18, 4.08, 29.11], [-7.53, 4.09, 28.92], [-3.52, 2.35, 28.9], [-1.87, 4.1, 27.35], [-5.86, 2.35, 27.3], [-0.23, 2.35, 27.1], [-3.55, 2.36, 26.44], [-5.55, 4.05, 25.48], [-0.88, 4.07, 25.0], [-3.24, 4.08, 24.8], [-7.3, 2.32, 24.88], [-2.31, 0.62, 35.52], [-6.35, 5.82, 35.48], [-0.69, 5.83, 35.64], [-4.04, 5.83, 34.91], [-6.09, 0.61, 33.96], [-1.42, 0.61, 33.37], [-3.81, 0.61, 33.03], [-7.86, 5.83, 33.01], [-6.17, 0.62, 31.47], [-2.15, 5.82, 31.42], [-4.52, 5.83, 31.25], [-7.87, 5.83, 30.6], [-1.86, 0.6, 29.77], [-5.18, 0.61, 29.11], [-7.53, 0.62, 28.92], [-3.52, 5.82, 28.9], [-1.86, 0.59, 27.35], [-5.84, 5.83, 27.3], [-0.2, 5.82, 27.09], [-3.57, 5.84, 26.39], [-5.55, 0.62, 25.45], [-0.86, 0.54, 24.97], [-3.21, 0.66, 24.82], [-7.25, 5.76, 24.86]], "largest_force_eV_per_A": 0.069}, "run_times": ["structure search with the learned potential PET-MAD and D3 (88 atoms): 129 s on 16 vCPUs (AMD EPYC).", "r²SCAN+rVV10 relaxation of a slab in our DFT code, 3 runs (40 to 88 atoms): 50 to 146 s each on 16 vCPUs (AMD EPYC, Intel Xeon).", "r²SCAN+rVV10 single point of a slab in our DFT code, 3 runs (40 to 88 atoms): 50 to 201 s each on 16 vCPUs (AMD EPYC, Intel Xeon)."]}